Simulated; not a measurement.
{"material": "amorphous SiO₂/largely crystalline HfO₂ with an oxide layer of 75% Sm and 25% Ga", "family": "dipole layers between amorphous silica and largely crystalline hafnia", "design": {"dopant": "Sm", "codopant": "Ga", "share": 25}, "added_cations_1e14_per_cm2": {"Ga": 1.81, "Sm": 5.44}, "method": "Learned potentials made this structure. NEP89 quenched the two films, and PET-MAD relaxed them, and then, with every mass set to 25 u, melted the middle of the stack at 5000 K, held it at 3200 K for 4.5 ps, cooled it to 1400 K in 9 ps and then to 100 K, and relaxed it. r²SCAN in our DFT code at 500 eV (PAW, Γ point, dipole correction) then relaxed it for up to 12 steps, towards 0.12 eV/Å. Atoms tagged 0 stayed where the potentials put them, and those tagged 2 moved as one body. The undoped stacks' and crystalline oxides' values were calculated beforehand in our DFT code, with the same PAW files. A threshold shift is the vacuum step of a blank, which is the same stack with a layer of HfO₂, less this stack's. The learned potential is poor for open 4f shells, so it melted Y in place of Sm, and only the DFT relaxation tells the two apart. There Sm is trivalent, with its 4f electrons held in the core, so their levels are left out of the gap.", "check_against_measurements": "This method missed its check: for six elements, differences between mean shifts were 0.32 V off, where 0.25 was allowed and predicting no change gives 0.44. That supports a large change's direction, and not its size. The other quantities are unchecked. No measured shift was compared for Ga. No measured shift was compared for Sm.", "limits": "There is no silicon channel, gate metal or fixed charge, and the layer was put at the interface by hand. The potentials have no explicit long-range electrostatics. PET-MAD's energies favour large dipoles more than r²SCAN's do, so it probably exaggerates differences between layers. The slab's free faces can set its gap. The melt's height is fixed by an assumed volume for each oxide, which the added thickness mostly repeats.", "note": "This is one small glass. Its step scatters from glass to glass by 0.6 to 1.2 V, depending on the layer, so only the mean of many is a prediction. A state's shares are as our DFT code divides it among the atoms, and another division would give other shares.", "caution": "Some of these results are doubtful; see the notes after them.", "zero_of_the_shifts": "The blank only adds HfO₂ to HfO₂, which should shift nothing, yet its vacuum step lies 0.26 ± 0.05 V from that of the stack with no layer, for an unknown cause. So the zero of these shifts is unsure by about that much, and those from the blank were mostly more negative than the measured ones.", "threshold_shift_of_all_cells_V": {"mean": -0.354, "standard_error": 0.072, "cells": 126, "mean_from_the_stack_with_no_layer": -0.102}, "r2SCAN": {"vacuum_step_hafnia_less_silica_eV": -1.127, "slab_gap_eV": 4.448, "highest_filled_state_shares": {"Si": 0.01, "O": 0.95, "Hf": 0.02, "Sm": 0.01, "Ga": 0.0}, "lowest_empty_state_shares": {"Si": 0.01, "O": 0.42, "Hf": 0.55, "Sm": 0.02, "Ga": 0.0}, "threshold_shift_V": -0.381, "largest_force_left_eV_per_angstrom": 0.074, "dopants": {"Ga": {"effective_coordination_number": 4.24, "oxygen_bond_angstrom": 1.902, "share_of_its_oxygens_on_Si": 0.78, "share_of_its_oxygens_on_Hf": 0.22}, "Sm": {"effective_coordination_number": 5.47, "oxygen_bond_angstrom": 2.329, "share_of_its_oxygens_on_Si": 0.35, "share_of_its_oxygens_on_Hf": 0.58}}, "Si_O_Si_bridges": 43, "oxygens_on_one_Si": 10, "O_O_bonds": 0}, "structure_from_the_learned_potentials": {"cell_angstrom": [10.5, 10.5, 29.0], "elements": "Si O O O O O O Si O Si O O Si O Si Si O O O O O O O Si O Si Si Si O Si O O Si O Si O O O Si Si O O O O O O Si Si O O O O O O Si Si O O O O O Si Si O O O O Si O Si O Si O Hf Hf O Hf Hf Hf O O Hf Hf O O Hf Hf O Hf O O O O O O O Hf O Hf Hf O O O Hf O O O O O O Hf O O Hf O O O Hf O O O Hf O O O Hf O Hf O O O O O O O Hf Hf O Hf Hf O O O O O O Sm Sm O Ga O Sm Ga O O Sm O O O O O O Sm Sm", "tags": "00010101010100010110011010101001110000010110100111100011001011001011111012222121222122121121212221111221221122111111122222211221112121211221211111111111111111111111", "positions_angstrom": [[4.192, 7.309, 6.194], [10.113, 2.678, 6.87], [5.676, 0.878, 5.072], [2.875, 2.221, 12.851], [7.445, 2.252, 6.577], [0.787, 8.054, 13.367], [2.158, 2.069, 6.348], [4.738, 10.193, 13.56], [2.629, 6.923, 5.966], [10.236, 1.509, 11.514], [1.363, 6.406, 8.294], [2.433, 5.304, 10.336], [7.486, 5.762, 8.528], [6.693, 7.176, 8.415], [5.198, 10.013, 5.891], [8.166, 0.362, 9.67], [8.448, 8.192, 6.327], [7.466, 5.294, 10.146], [6.626, 6.719, 12.302], [10.499, 6.681, 5.926], [5.989, 3.708, 5.204], [3.582, 2.72, 10.411], [0.865, 7.389, 10.729], [3.377, 1.341, 7.144], [2.043, 9.586, 11.592], [1.363, 6.176, 6.666], [6.716, 8.192, 12.976], [5.959, 2.256, 5.954], [4.686, 10.451, 11.933], [1.162, 3.162, 7.03], [6.44, 9.789, 6.912], [9.071, 5.563, 12.202], [1.122, 6.079, 9.828], [3.139, 10.272, 14.102], [8.837, 1.728, 7.174], [5.156, 6.067, 5.834], [8.263, 9.516, 8.73], [6.666, 4.734, 7.574], [5.213, 7.354, 9.032], [10.168, 4.483, 11.621], [4.788, 8.552, 5.287], [3.925, 4.602, 12.25], [4.778, 6.234, 10.136], [4.737, 2.256, 7.054], [6.596, 0.541, 10.07], [1.644, 3.34, 8.585], [6.424, 5.077, 5.98], [5.775, 9.874, 10.846], [4.641, 3.754, 15.099], [5.467, 2.492, 12.482], [9.503, 2.979, 11.6], [8.926, 6.031, 7.844], [8.643, 1.626, 8.782], [3.774, 10.405, 6.56], [4.053, 2.939, 11.942], [7.466, 5.42, 11.824], [4.245, 7.67, 7.791], [7.83, 5.786, 5.479], [5.15, 8.777, 9.856], [1.404, 4.589, 6.343], [0.683, 4.438, 12.872], [1.653, 8.076, 12.017], [8.938, 6.659, 6.334], [8.978, 0.225, 6.562], [9.199, 0.413, 10.924], [2.813, 1.052, 8.641], [10.474, 4.966, 10.124], [2.262, 2.228, 9.602], [1.09, 1.697, 10.585], [3.613, 5.884, 11.244], [5.301, 8.639, 13.721], [8.029, 9.513, 7.12], [4.428, 1.398, 19.545], [9.609, 1.46, 23.502], [4.361, 9.293, 22.401], [0.862, 7.854, 23.925], [6.11, 1.458, 23.502], [4.233, 8.091, 18.408], [9.609, 6.709, 23.501], [2.652, 5.529, 15.648], [2.611, 8.177, 22.108], [7.859, 9.296, 22.404], [2.61, 6.706, 23.498], [4.829, 6.618, 17.152], [0.857, 5.414, 23.867], [0.86, 4.043, 22.399], [9.503, 0.653, 19.73], [7.855, 5.416, 23.874], [2.756, 5.31, 19.805], [7.82, 8.44, 14.077], [7.861, 2.608, 23.928], [9.531, 1.703, 17.815], [6.11, 2.929, 22.113], [2.608, 9.664, 18.268], [7.861, 7.858, 23.928], [4.359, 7.855, 23.927], [7.858, 4.046, 22.402], [4.258, 9.166, 16.491], [6.086, 0.238, 19.582], [6.042, 5.189, 19.743], [4.314, 4.141, 20.329], [2.61, 2.926, 22.107], [4.358, 2.605, 23.926], [2.506, 9.954, 16.118], [7.855, 0.167, 23.877], [9.598, 0.207, 21.917], [5.862, 4.16, 18.003], [2.223, 6.972, 18.606], [0.862, 2.605, 23.926], [2.606, 0.202, 21.916], [0.862, 8.556, 18.589], [7.913, 9.528, 20.244], [4.297, 9.418, 20.228], [2.767, 0.471, 19.878], [0.999, 8.62, 16.438], [6.131, 8.868, 18.44], [8.175, 8.47, 16.652], [0.86, 9.293, 22.4], [9.609, 8.181, 22.113], [6.105, 0.206, 21.916], [0.857, 0.164, 23.869], [4.36, 4.044, 22.4], [2.607, 5.452, 21.915], [7.713, 1.522, 19.724], [7.556, 3.063, 15.342], [6.11, 6.706, 23.501], [6.104, 5.455, 21.915], [8.124, 8.253, 18.591], [0.966, 9.516, 20.325], [10.017, 7.026, 18.7], [4.36, 0.164, 23.872], [7.186, 4.328, 13.003], [6.111, 8.18, 22.113], [4.505, 6.579, 19.772], [9.598, 5.456, 21.916], [4.236, 4.824, 16.762], [9.459, 5.288, 19.72], [9.61, 2.931, 22.113], [2.61, 1.457, 23.499], [0.761, 2.579, 17.592], [4.36, 5.413, 23.871], [9.683, 9.662, 18.432], [7.847, 4.161, 20.257], [0.865, 4.641, 20.295], [1.919, 1.263, 16.581], [9.755, 6.057, 15.401], [7.479, 2.601, 17.602], [6.374, 9.61, 16.072], [3.058, 7.134, 12.108], [6.121, 3.107, 14.111], [2.563, 4.248, 18.002], [9.22, 4.254, 14.42], [2.046, 0.508, 12.69], [0.304, 1.056, 12.962], [6.946, 9.184, 11.727], [2.314, 3.954, 14.241], [7.612, 6.46, 19.324], [9.981, 4.318, 18.062], [5.674, 0.585, 14.503], [6.438, 0.753, 17.57], [0.611, 3.616, 15.722], [1.048, 1.577, 19.448], [0.86, 5.708, 16.844], [9.757, 8.119, 14.915]]}, "structure_after_r2SCAN": {"cell_angstrom": [10.5, 10.5, 29.0], "elements": "Si O O O O O O Si O Si O O Si O Si Si O O O O O O O Si O Si Si Si O Si O O Si O Si O O O Si Si O O O O O O Si Si O O O O O O Si Si O O O O O Si Si O O O O Si O Si O Si O Hf Hf O Hf Hf Hf O O Hf Hf O O Hf Hf O Hf O O O O O O O Hf O Hf Hf O O O Hf O O O O O O Hf O O Hf O O O Hf O O O Hf O O O Hf O Hf O O O O O O O Hf Hf O Hf Hf O O O O O O Sm Sm O Ga O Sm Ga O O Sm O O O O O O Sm Sm", "tags": "00010101010100010110011010101001110000010110100111100011001011001011111012222121222122121121212221111221221122111111122222211221112121211221211111111111111111111111", "positions_angstrom": [[4.192, 7.309, 6.194], [10.113, 2.678, 6.87], [5.676, 0.878, 5.072], [3.09, 2.082, 12.655], [7.445, 2.252, 6.577], [1.114, 8.142, 13.333], [2.158, 2.069, 6.348], [4.854, 10.223, 13.444], [2.629, 6.923, 5.966], [10.318, 1.479, 11.502], [1.363, 6.406, 8.294], [2.491, 5.274, 10.299], [7.486, 5.762, 8.528], [6.693, 7.176, 8.415], [5.198, 10.013, 5.891], [8.2, 0.359, 9.668], [8.448, 8.192, 6.327], [7.512, 5.272, 10.138], [6.751, 6.677, 12.327], [10.499, 6.681, 5.926], [5.989, 3.708, 5.204], [3.674, 2.766, 10.264], [0.937, 7.336, 10.751], [3.377, 1.341, 7.144], [2.186, 9.558, 11.397], [1.363, 6.176, 6.666], [6.839, 8.197, 12.857], [5.959, 2.256, 5.954], [4.762, 10.437, 11.834], [1.162, 3.162, 7.03], [6.44, 9.789, 6.912], [9.156, 5.499, 12.184], [1.168, 6.043, 9.819], [3.281, 10.232, 13.986], [8.837, 1.728, 7.174], [5.156, 6.067, 5.834], [8.263, 9.516, 8.73], [6.666, 4.734, 7.574], [5.213, 7.354, 9.032], [10.262, 4.45, 11.573], [4.788, 8.552, 5.287], [4.062, 4.534, 12.154], [4.852, 6.18, 10.082], [4.737, 2.256, 7.054], [6.624, 0.555, 10.016], [1.644, 3.34, 8.585], [6.424, 5.077, 5.98], [5.822, 9.86, 10.746], [4.803, 3.51, 14.978], [5.655, 2.432, 12.225], [9.578, 2.944, 11.641], [8.926, 6.031, 7.844], [8.643, 1.626, 8.782], [3.774, 10.405, 6.56], [4.227, 2.894, 11.772], [7.538, 5.345, 11.822], [4.245, 7.67, 7.791], [7.83, 5.786, 5.479], [5.114, 8.782, 9.81], [1.404, 4.589, 6.343], [0.867, 4.394, 12.726], [1.847, 8.067, 11.919], [8.938, 6.659, 6.334], [8.978, 0.225, 6.562], [9.249, 0.409, 10.916], [2.813, 1.052, 8.641], [10.509, 4.935, 10.07], [2.305, 2.249, 9.576], [1.153, 1.706, 10.572], [3.702, 5.817, 11.187], [5.457, 8.694, 13.633], [8.029, 9.513, 7.12], [4.709, 1.178, 19.424], [9.881, 1.215, 23.337], [4.633, 9.048, 22.236], [1.134, 7.609, 23.76], [6.382, 1.213, 23.337], [4.482, 7.892, 18.209], [9.881, 6.464, 23.336], [2.889, 5.392, 15.503], [2.883, 7.932, 21.943], [8.131, 9.051, 22.239], [2.882, 6.461, 23.333], [5.079, 6.506, 16.888], [1.129, 5.168, 23.702], [1.132, 3.798, 22.234], [9.814, 0.386, 19.583], [8.127, 5.171, 23.709], [3.022, 5.082, 19.637], [7.958, 8.555, 13.918], [8.133, 2.363, 23.763], [9.847, 1.421, 17.692], [6.382, 2.684, 21.948], [2.83, 9.469, 18.105], [8.133, 7.612, 23.764], [4.631, 7.609, 23.762], [8.13, 3.801, 22.237], [4.453, 9.043, 16.318], [6.365, 0.018, 19.443], [6.293, 4.982, 19.599], [4.579, 3.925, 20.169], [2.882, 2.681, 21.942], [4.63, 2.36, 23.762], [2.675, 9.745, 15.969], [8.127, -0.078, 23.712], [9.87, -0.038, 21.752], [6.084, 4.058, 17.827], [2.491, 6.776, 18.491], [1.134, 2.36, 23.761], [2.878, -0.043, 21.751], [1.115, 8.332, 18.454], [8.18, 9.259, 20.095], [4.548, 9.187, 20.062], [3.053, 0.246, 19.726], [1.22, 8.36, 16.327], [6.381, 8.672, 18.276], [8.387, 8.226, 16.514], [1.132, 9.048, 22.235], [9.881, 7.936, 21.948], [6.377, -0.039, 21.752], [1.129, -0.081, 23.704], [4.632, 3.799, 22.234], [2.879, 5.207, 21.75], [8.024, 1.251, 19.631], [7.686, 2.746, 15.214], [6.382, 6.461, 23.336], [6.376, 5.21, 21.75], [8.364, 8.014, 18.448], [1.197, 9.32, 20.17], [10.272, 6.791, 18.585], [4.632, -0.082, 23.707], [7.243, 4.228, 12.958], [6.383, 7.934, 21.948], [4.782, 6.357, 19.544], [9.87, 5.211, 21.751], [4.48, 4.682, 16.579], [9.698, 5.064, 19.59], [9.882, 2.685, 21.948], [2.882, 1.212, 23.334], [1.022, 2.376, 17.491], [4.632, 5.167, 23.706], [9.93, 9.409, 18.263], [8.091, 3.907, 20.069], [1.132, 4.404, 20.112], [2.133, 1.068, 16.424], [9.885, 5.863, 15.241], [7.805, 2.494, 17.564], [6.617, 9.487, 15.906], [3.224, 7.118, 12.011], [6.227, 2.73, 13.999], [2.828, 4.046, 17.833], [9.308, 3.987, 14.287], [2.184, 0.434, 12.541], [0.453, 1.005, 12.917], [7.017, 9.115, 11.549], [2.47, 3.714, 14.161], [7.878, 6.23, 19.195], [10.13, 4.055, 17.942], [5.804, 0.691, 14.309], [6.704, 0.596, 17.476], [0.773, 3.409, 15.642], [1.344, 1.373, 19.329], [1.038, 5.561, 16.713], [9.917, 7.971, 14.756]]}, "notes_on_the_results": {"known_limit": "Where our DFT code holds a lanthanide's 4f shell in the core, it uses pslibrary's PAW files with an added f projector. That projector was set by agreement with VASP, so a repeat in VASP isn't wholly independent. "}, "run_times": ["melt and quench of 2 cells with the learned potential PET-MAD, 64 runs (164 atoms): 3,313 to 5,301 s each on 4 vCPUs (AMD EPYC, Intel Xeon).", "r²SCAN relaxation in our DFT code, 128 runs (164 atoms): 157 to 1,051 s each on 16 vCPUs (AMD EPYC, Intel Xeon).", "HSE06 single point in our DFT code, 4 runs (164 atoms): 526 to 1,251 s each on 16 vCPUs (AMD EPYC, Intel Xeon)."]}